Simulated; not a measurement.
{"formula": "K3NbSe4", "space_group": "Pnma", "property": "point defect", "of": {"defect": "Ti on Nb's site"}, "method": {"name": "HSE06 supercell at one k-point, with the atoms held where r²SCAN+rVV10 left them after a search in PBEsol, and corrected for its size", "program": "VASP 6.6.1, with our DFT code for the band gap and the permittivities, and pydefect 0.10.1 for the correction", "known_error": "Only two deep acceptors' levels were checked, which were 0.06 and 0.13 eV deeper than measured; it binds localised holes less deeply than our study in r²SCAN, by up to 2 eV in the widest gaps."}, "notes": ["Charges from +1 to −1 were calculated, in a supercell of 64 atoms whose images lie 13.6 Å apart. There, at one mean-value k-point, away from Γ, VASP relaxed eleven defect structures with PBEsol, and then, with r²SCAN+rVV10, the best at each charge that the defect held. A relaxation stops, often at its first step in the second functional, once it is predicted to gain under 4 meV more in the first or 8 meV in the second, and that gain is counted. One that runs out of steps may have up to 50 meV left. The size correction (after Kumagai and Oba) uses a static permittivity of 6.9 to 10.8 by axis.", "VASP then ran HSE06 on four of the defect's structures and on the perfect cell, with the atoms held. Those are the states that were stable in r²SCAN or might become so, with any other spin that lay lowest in PBEsol but that neither of the two could hold, and the hybrid hasn't tested any other charge. The valence-band top is the perfect cell's highest level, moved by r²SCAN's step from its k-point to the true top, and the gap of 2.7 eV is HSE06's by our DFT code.", "Where Ti has a partly filled d or f shell, its levels are less sure, since its structures and spins come from semilocal functionals, and a hybrid too can misplace such a shell.", "This Ti has no valence electron left to give once the defect's charge is −1, so at +1 the further holes are on the host's atoms. Only the nearest neighbours are listed, so longer bonds may be left out.", "The remaining notes are on the crystal's structure and ground state.", "The gap in r²SCAN+rVV10 is typically 20 to 30% too narrow, by our tests."], "caution": "Some of these results are doubtful; see the notes after them.", "values": {"host_band_gap_eV": 2.66, "stable_charges": null, "transition_levels": [{"charges": "+1/0", "above_valence_band_eV": null, "below_conduction_band_eV": null}, {"charges": "0/-1", "above_valence_band_eV": null, "below_conduction_band_eV": null}]}, "structure": {"cell": {"a": 9.597, "b": 11.005, "c": 9.659}, "sites": [["K", "4c", 0.1298, 0.25, 0.0886], ["K", "8d", 0.0562, 0.5457, 0.2923], ["Nb", "4c", 0.2122, 0.25, 0.5156], ["Se", "4c", 0.19, 0.25, 0.7624], ["Se", "4c", 0.4824, 0.25, 0.0848], ["Se", "8d", 0.1657, 0.5698, 0.9479]], "relaxed_in": "r²SCAN+rVV10", "starting_structure": "a calculated one from the Materials Project"}, "ground_state": {"method": "r²SCAN+rVV10", "program": "our DFT code", "energy_above_hull_meV_per_atom": 0, "magnetic_order": "none"}, "notes_on_the_results": {"notes": ["As the Fermi level rises through the gap, the defect's charge seems to go from +1 to 0, then −1. (+1/0) isn't settled: at a charge of 0, the study in r²SCAN, with self-interaction taken out, traps its hole, and the hybrid binds it less than that study does, and by under 0.6 eV if at all, on a structure from that study. The charge of +1 may not be stable at all, since the state at a charge of 0 may lie lower. (0/−1) isn't settled: at a charge of 0, the study in r²SCAN, with self-interaction taken out, traps its hole, and the hybrid binds it less than that study does, and by under 0.6 eV if at all, on a structure from that study. Whatever that state's energy, the charges +1 and −1 cross 0.50 eV above the valence-band top and 2.16 eV below the conduction-band bottom, so the acceptor level is at least that deep.", "Counting from the valence-band top, the study from r²SCAN+rVV10's energies, in the same gap, has (0/−1) at 0.97 eV. That study's energy at a charge of 0 isn't plain r²SCAN's, whose self-interaction tends to spread a carrier. The trapped hole's energy is taken from its orbital, as calculated in the same structure without that carrier.", "At a charge of −1, it has 4 Se at 2.38 Å, where Nb had 4 Se at 2.40 Å. At a charge of +1, it has 4 Se at 2.30 to 2.48 Å, where Nb had 4 Se at 2.40 Å, and lies 0.3 Å off the site, and one Se atom has moved 1.1 Å off its site, and two Se have formed a bond of 2.44 Å.", "With self-interaction taken out, the study in r²SCAN traps a hole 0.97 eV from the valence-band top, at a charge of 0. Methods can differ by half an eV or more on such a carrier, even on one structure.", "These further numbers aren't settled. A state at a charge of 0 isn't counted, since a carrier is bound less than in r²SCAN with its self-interaction taken out. If it is counted, then by HSE06's own states, at +1, 0 and −1, (+1/0) lies 0.45 eV above the valence-band top, and (0/−1) lies 0.54 eV above the valence-band top.", "No starting structure put a second hole into the first one's distortion, so a state with two may lie lower than any here, which would deepen its level or add one.", "HSE06 often makes so wide a gap too narrow, by a few tenths of an eV or, in the widest, by over 2 eV, so levels may lie further from one edge or both than is given, and one just inside the true gap may be missed."]}, "run_times": {"this_property": ["Our DFT code, r²SCAN single point (32 atoms, 8 k-points): 24 s on 4 vCPUs (AMD EPYC).", "Our DFT code, r²SCAN single point (32 atoms, 36 k-points): 13 s on 16 vCPUs (AMD EPYC).", "Our DFT code, r²SCAN single point with band energies, 2 runs (32 atoms): 9 s (3×3×3 k-mesh, bands at 4 k-points) and 27 s (8 k-points, bands at 46 k-points) on 16 vCPUs (AMD EPYC).", "Our DFT code, r²SCAN single point with band energies (32 atoms, 8 k-points, bands at 4 k-points): 27 s on 4 vCPUs (AMD EPYC).", "Our DFT code, HSE06 single point (32 atoms, 4 k-points): 3.0 min on 32 vCPUs (Intel Xeon).", "Our DFT code, r²SCAN DFPT Γ-point phonons, permittivity and Born charges with their ground state (32 atoms, 3×3×3 k-mesh, further k-points of its own for the field's response): 7.2 min on 16 vCPUs (Intel Xeon).", "pydefect, finite-size charge corrections, 17 runs: 2 to 6 s each on 4 vCPUs (AMD EPYC), summing to 49 s.", "Its runs, timed or not, include those on the perfect crystal, and the semilocal search for the defect's structures."]}}